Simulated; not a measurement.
{"material": "amorphous Al₄₁Hf₃₅Ba₂₄ oxide", "family": "amorphous high-κ oxides", "design": {"base": "Al", "second": "Hf", "second_percent": 35, "third": "Ba", "third_percent": 24, "fourth": null, "fourth_percent": 0, "nitrogen": 0}, "nominal_atomic_percent": {"Al": 16.05, "Ba": 9.39, "Hf": 13.7, "O": 60.86}, "method": "One cell of this glass, which learned potentials quenched from the melt and DFT then relaxed. One cell's values scatter about the glass's. Springs kept the hot anions from pairing. So fast a quench leaves more disorder than a real glass has, and the composition may really crystallise or unmix. VASP then calculated the cells in r²SCAN+rVV10 at one k-point, without spin. A cell counts as relaxed if no force is over 0.15 eV/Å. A learned potential proposes how the ions follow a strain or a field, and directions in which it slides are pinned. That can leave one cell's modulus a fifth too high. The moduli are Voigt's averages, an upper bound. Neighbours are counted within 1.32 times the cation's usual distance to its three nearest anions, and their means are over the cations. The mean bond length averages each kind of bond's median. The formation energy is from the elements' crystals and molecules, whose runs had their own cutoff and k-meshes, with no correction. The electrons' responses are plain r²SCAN's. The spectrum is of independent electrons on a finer mesh, with the empty bands raised by HSE06's shift. Tauc's line is fitted where α is 30,000 to 200,000 per cm, and no gap is given where it ends well below the cells' lowest transitions. The index is at 633 nm, from ε∞ in a finite field, with that spectrum's dispersion.", "check_against_measurements": {"summary": "Against measurements on dense films and bulk glasses of oxides and oxynitrides, this method's mean error, and its root-mean-square error in a change, were: density 1% low and 5% (45 cases); Young's modulus 18% low and 21% (29 cases); index 1% high and 3% (34 cases); dielectric constant κ 3% low and 37% (76 cases); Tauc gap 13% low and 23% (31 cases, and 1 with no value). Over amorphous materials of all sorts, they were 1% high and 2% for 50 bond lengths, and 1% high and 13% for 53 coordination numbers. No formation energy or thermal conductivity was compared.", "properties": {"density": {"bar": "met", "least_change_taken_as_resolved": "12%"}, "Young's modulus": {"bar": "missed, with an error in a change of 21% (23% among films), against a bar of 11% and 64% for predicting no change", "least_change_taken_as_resolved": "26%"}, "refractive index": {"bar": "missed, with an error in a change of 4.1% among films, against a bar of 3.5% and 19% for predicting no change", "least_change_taken_as_resolved": "7%"}, "dielectric constant κ": {"bar": "missed, with an error in a change of 37% (45% among films), against a bar of 15% and 90% for predicting no change", "least_change_taken_as_resolved": "57%"}, "Tauc gap": {"bar": "missed, with an error in a change of 23%, against a bar of 9% and 39% for predicting no change", "least_change_taken_as_resolved": "26%"}, "mean bond length": {"bar": "missed, with an error in a change of 2.7% among films, against a bar of 2% and 22% for predicting no change", "least_change_taken_as_resolved": "4%"}, "mean coordination number": {"bar": "missed, with an error in a change of 13% (15% among films), against a bar of 10% and 69% for predicting no change", "least_change_taken_as_resolved": "17%"}}}, "atoms_in_the_cell": {"Al": 16, "Ba": 9, "Hf": 14, "O": 61}, "density_g_per_cm3": 5.99, "youngs_modulus_gpa": 81.146, "mean_coordination": 5.718, "mean_bond_length_angstrom": 2.221, "formation_energy_ev_per_atom": -3.425, "bulk_modulus_gpa": 81.561, "shear_modulus_gpa": 30.41, "failures": [], "structure_from_the_learned_potential": {"cubic_cell_side_angstrom": 11.271, "positions_angstrom": {"Al": [[1.368, 10.04, 8.67], [9.266, 10.465, 5.471], [8.932, 9.869, 8.289], [5.457, 8.696, 1.473], [0.888, 0.117, 5.464], [7.748, 5.762, 5.019], [5.379, 0.676, 2.24], [6.405, 0.548, 5.165], [9.821, 5.87, 11.201], [8.802, 4.721, 2.379], [1.513, 7.229, 4.235], [9.939, 7.599, 6.191], [1.494, 8.512, 6.462], [6.356, 3.349, 3.584], [9.218, 5.519, 7.928], [5.966, 5.517, 7.088]], "Ba": [[3.564, 2.136, 5.331], [7.99, 2.546, 10.962], [6.433, 6.103, 10.682], [9.161, 8.535, 2.644], [5.117, 8.676, 4.84], [11.24, 4.151, 5.005], [5.335, 0.28, 8.316], [3.152, 7.153, 9.8], [9.437, 1.287, 3.003]], "Hf": [[2.039, 1.489, 9.644], [1.098, 8.186, 1.132], [0.484, 4.73, 9.051], [4.096, 3.953, 8.441], [10.494, 1.748, 7.673], [3.791, 5.761, 2.431], [3.679, 10.649, 0.004], [4.306, 2.888, 0.369], [7.89, 2.986, 6.854], [10.831, 7.784, 9.446], [1.728, 0.119, 2.334], [10.788, 10.979, 11.117], [0.386, 3.107, 0.967], [7.471, 9.991, 10.867]], "O": [[4.98, 4.078, 6.715], [8.52, 6.042, 3.492], [10.397, 7.469, 0.468], [8.574, 1.952, 8.495], [5.593, 10.198, 2.42], [10.103, 3.948, 7.773], [2.371, 4.902, 8.487], [7.784, 3.33, 2.571], [9.118, 6.031, 6.148], [7.505, 4.846, 7.82], [5.025, 7.324, 2.499], [6.516, 1.693, 6.48], [0.324, 7.431, 5.62], [0.791, 6.402, 10.216], [0.739, 1.702, 6.234], [5.035, 5.978, 8.496], [2.156, 3.104, 11.158], [5.882, 2.046, 1.225], [3.656, 0.82, 1.766], [5.334, 3.476, 9.985], [0.92, 1.972, 2.546], [9.579, 9.678, 9.948], [5.042, 10.95, 5.756], [2.674, 8.13, 5.247], [2.161, 0.092, 4.262], [9.453, 2.339, 5.864], [10.698, 10.954, 4.613], [0.328, 0.211, 9.025], [1.575, 0.425, 0.111], [6.394, 6.575, 5.777], [11.225, 10.339, 1.685], [10.701, 4.37, 10.864], [1.301, 10.243, 6.769], [10.464, 4.073, 2.396], [10.484, 1.707, 0.28], [8.714, 11.145, 0.615], [5.801, 10.993, 11.006], [0.781, 9.239, 10.437], [7.876, 11.095, 4.622], [3.913, 1.304, 10.446], [5.861, 1.563, 3.778], [9.73, 8.405, 7.746], [2.23, 5.686, 3.818], [9.495, 11.051, 7.138], [4.324, 4.896, 0.706], [7.25, 4.043, 5.053], [10.934, 6.233, 7.947], [4.518, 8.767, 11.246], [3.262, 2.155, 8.061], [2.538, 9.658, 1.479], [8.424, 5.283, 0.773], [9.112, 6.348, 9.61], [2.928, 10.574, 9.295], [2.44, 6.799, 1.226], [4.838, 4.19, 3.326], [7.282, 9.875, 8.831], [1.358, 8.292, 8.208], [9.057, 8.737, 5.227], [7.1, 8.424, 0.759], [0.584, 2.684, 8.946], [0.53, 7.923, 2.985]]}}, "structure_relaxed_by_dft": {"cubic_cell_side_angstrom": 11.255, "positions_angstrom": {"Al": [[1.371, 10.019, 8.663], [9.254, 10.44, 5.456], [8.905, 9.836, 8.262], [5.453, 8.69, 1.476], [0.89, 0.102, 5.454], [7.732, 5.764, 5.003], [5.364, 0.687, 2.256], [6.396, 0.549, 5.163], [9.822, 5.866, 11.185], [8.792, 4.726, 2.372], [1.511, 7.209, 4.223], [9.925, 7.568, 6.174], [1.498, 8.481, 6.456], [6.347, 3.345, 3.571], [9.207, 5.507, 7.912], [5.961, 5.521, 7.084]], "Ba": [[3.566, 2.108, 5.355], [7.964, 2.561, 10.943], [6.432, 6.116, 10.683], [9.156, 8.553, 2.636], [5.109, 8.676, 4.843], [11.248, 4.135, 4.981], [5.346, 0.32, 8.324], [3.132, 7.126, 9.815], [9.409, 1.275, 2.977]], "Hf": [[2.045, 1.486, 9.627], [1.079, 8.192, 1.131], [0.472, 4.714, 9.035], [4.101, 3.973, 8.442], [10.475, 1.738, 7.66], [3.785, 5.76, 2.42], [3.68, 10.639, 0.01], [4.3, 2.89, 0.386], [7.887, 2.997, 6.84], [10.808, 7.773, 9.421], [1.719, 0.119, 2.333], [10.775, 10.971, 11.093], [0.382, 3.109, 0.966], [7.468, 9.975, 10.835]], "O": [[4.977, 4.08, 6.708], [8.488, 6.052, 3.471], [10.369, 7.48, 0.462], [8.549, 1.924, 8.478], [5.571, 10.193, 2.42], [10.075, 3.925, 7.772], [2.358, 4.895, 8.474], [7.787, 3.325, 2.571], [9.109, 6.001, 6.129], [7.495, 4.848, 7.816], [5.03, 7.313, 2.498], [6.516, 1.696, 6.469], [0.327, 7.411, 5.607], [0.766, 6.383, 10.22], [0.745, 1.684, 6.23], [5.025, 5.973, 8.495], [2.155, 3.102, 11.154], [5.878, 2.043, 1.229], [3.643, 0.833, 1.773], [5.34, 3.461, 9.978], [0.896, 1.97, 2.559], [9.565, 9.665, 9.914], [5.021, 10.953, 5.758], [2.678, 8.102, 5.236], [2.167, 0.081, 4.26], [9.444, 2.336, 5.844], [10.687, 10.925, 4.594], [0.324, 0.206, 9.01], [1.567, 0.435, 0.12], [6.396, 6.585, 5.784], [11.216, 10.307, 1.677], [10.687, 4.353, 10.854], [1.306, 10.216, 6.762], [10.456, 4.093, 2.391], [10.462, 1.709, 0.282], [8.716, 11.117, 0.61], [5.804, 10.975, 10.99], [0.79, 9.233, 10.414], [7.861, 11.069, 4.613], [3.913, 1.309, 10.446], [5.854, 1.57, 3.784], [9.704, 8.374, 7.726], [2.217, 5.66, 3.802], [9.491, 11.02, 7.121], [4.294, 4.916, 0.673], [7.223, 4.049, 5.041], [10.923, 6.217, 7.918], [4.514, 8.752, 11.231], [3.269, 2.171, 8.064], [2.54, 9.649, 1.475], [8.421, 5.266, 0.76], [9.109, 6.328, 9.592], [2.926, 10.571, 9.288], [2.434, 6.808, 1.236], [4.821, 4.164, 3.272], [7.252, 9.823, 8.799], [1.353, 8.266, 8.203], [9.041, 8.713, 5.216], [7.095, 8.422, 0.761], [0.578, 2.673, 8.939], [0.516, 7.904, 2.982]]}}, "run_times": ["melt and quench on the learned potential PET-MAD-S 1.6 (with VASP's single points, to correct its pressure), 6 runs (97 to 102 atoms): 4,627 to 5,818 s each on 4 vCPUs (AMD EPYC).", "r²SCAN+rVV10 relaxation in VASP, 6 runs (97 to 102 atoms): 192 to 704 s each on 16 vCPUs (AMD EPYC, Intel Xeon).", "r²SCAN response to a field in VASP, 4 runs (97 to 102 atoms): 839 to 1,440 s each on 16 vCPUs (AMD EPYC, Intel Xeon).", "r²SCAN+rVV10 force constants in VASP, 4 runs (97 to 102 atoms): 273 to 765 s each on 16 vCPUs (AMD EPYC).", "r²SCAN+rVV10 elastic constants in VASP, 6 runs (97 to 102 atoms): 668 to 1,399 s each on 16 vCPUs (AMD EPYC, Intel Xeon).", "HSE06 levels in VASP, 4 runs (97 to 102 atoms): 159 to 359 s each on 16 vCPUs (AMD EPYC).", "r²SCAN optical spectrum in VASP, 4 runs (97 to 102 atoms): 380 to 1,371 s each on 16 vCPUs (AMD EPYC, Intel Xeon)."]}